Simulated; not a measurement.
{"formula": "HfPtSb", "space_group": "Pnma", "property": "relaxed structure and formation energy", "method": {"name": "r²SCAN", "program": "our DFT code", "known_error": "On compounds other than oxides and halides in our tests, it missed measured formation enthalpies by 0.06 eV per atom and volumes by 1.6% on average. Its competing phases and elements may have used any of our builds. Put on one zero, their energies agreed within 0.13 meV per atom in nine of ten, but about one magnetic run in fifty ended in another state."}, "notes": ["The values with spin–orbit coupling rest on a further run, with no atom moved. All the others leave it out. In our tests on six compounds, our DFT code and VASP differed by 0.01 eV per atom on average in the coupling's effect on the formation energy.", "The hull is built from a list of measured and predicted phases of these elements, in the same method. Most of those were relaxed by a learned potential and then loosely by DFT, which in a few left the potential's cell as it was.", "In our tests the cohesive energies of 22 transition metals missed by 0.4 eV per atom on average, and a compound carries its elements' errors in proportion.", "The states at the Fermi level are averaged over about 0.1 eV.", "The formation energy is relative to hcp Hf, fcc Pt and rhombohedral Sb.", "Our list of phases has no other structure of this formula, so none was compared."], "caution": "Some of these results are doubtful; see the notes after them.", "structure": {"cell": {"a": 6.742, "b": 3.923, "c": 9.256}, "sites": [["Hf", "4c", -0.0166, 0.25, 0.1582], ["Pt", "4c", 0.2452, 0.25, 0.6004], ["Sb", "4c", 0.3406, 0.25, 0.8894]], "relaxed_in": "r²SCAN", "before_relaxation": {"source": "a guess, made by putting other elements into a known structure and scaling its cell", "space_group": "Pnma", "cell": {"a": 6.654, "b": 4.442, "c": 8.026}, "sites": [["Hf", "4c", 0.0157, 0.25, 0.2082], ["Pt", "4c", 0.1711, 0.25, 0.5754], ["Sb", "4c", 0.2592, 0.25, 0.9006]]}}, "values": {"formation_energy_eV_per_atom": -0.701, "energy_above_hull_meV_per_atom": 251, "cohesive_energy_eV_per_atom": 5.56, "band_gap_eV": 0.0, "states_at_fermi_level_per_eV_per_atom": 0.4, "unenhanced_sommerfeld_coefficient_mJ_per_K2_per_mol_of_atoms": 0.93, "density_g_per_cm3": 13.44, "volume_Å3_per_atom": 20.4, "magnetic_order": "none", "formation_energy_with_spin_orbit_eV_per_atom": -0.68, "band_gap_with_spin_orbit_eV": 0.0, "states_at_fermi_level_with_spin_orbit_per_eV_per_atom": 0.41, "dimensions_of_bonding": 3, "is_polar": false, "nearest_neighbours_Å": {"Pt–Sb": 2.73, "Hf–Pt": 2.74}, "neighbours": {"Hf": "5 Pt (2 at 2.74, 1 at 2.88 and 2 at 3.35 Å), 5 Sb (2 at 2.97, 2 at 3.14 and 1 at 3.46 Å) and 4 Hf (2 at 3.53 and 2 at 3.77 Å)", "Pt": "4 Sb (1 at 2.73, 1 at 2.75 and 2 at 2.83 Å) and 5 Hf (2 at 2.74, 1 at 2.88 and 2 at 3.35 Å)", "Sb": "4 Pt (1 at 2.73, 1 at 2.75 and 2 at 2.83 Å) and 4 Hf (2 at 2.97 and 2 at 3.14 Å)"}, "shortest_distances_of_other_pairs_Å": {"Sb–Sb": 3.56, "Pt–Pt": 3.92}, "lowest_mixture_of_other_formulas": [{"formula": "Hf3Pt4Sb4", "space_group": "I-42m", "share_of_atoms": 0.733, "formation_energy_eV_per_atom": -0.962, "structure_is_from": "OQMD"}, {"formula": "HfPt", "space_group": "Cmcm", "share_of_atoms": 0.133, "formation_energy_eV_per_atom": -1.221, "structure_is_from": "the Materials Project"}, {"formula": "HfSb", "space_group": "Cmcm", "share_of_atoms": 0.133, "formation_energy_eV_per_atom": -0.624, "structure_is_from": "the Materials Project"}], "energy_above_that_mixture_meV_per_atom": 251}, "notes_on_the_results": {"notes": ["DFT reaches this structure both by itself and after a learned potential has taken the relaxation's first steps. No distortion of lower symmetry was looked for, except any that an order of spins or orbitals brings, so the crystal may be unstable against one.", "The crystal's relaxation moved far from the starting structure.", "No lower state came from starting with parallel or opposed spins."]}, "run_times": {"relaxation_and_ground_state": ["The learned potential PET-MAD, first guess at the structure, which DFT may not use (12 atoms): 12 s on 4 vCPUs (AMD EPYC).", "Our DFT code, r²SCAN single point, 9 runs (12 atoms): from 16 s (126 k-points, light settings) to 49 s (126 k-points, spin-polarised, light settings) on 4 vCPUs (Intel Xeon), summing to 4.6 min.", "Our DFT code, r²SCAN single point, 4 runs: from 12 s (12 atoms, 360 k-points) to 45 s (24 atoms, 72 k-points, spin-polarised, light settings) on 16 vCPUs, summing to 1.9 min.", "Our DFT code, r²SCAN relaxation (12 atoms, 168 k-points, 10 steps): 46 s on 16 vCPUs (Intel Xeon).", "Our DFT code, r²SCAN relaxation, 2 runs (12 atoms): 46 s (60 k-points, 9 steps) and 63 s (72 k-points, 10 steps) on 4 vCPUs (Intel Xeon).", "Our DFT code, r²SCAN single point with band energies (12 atoms, 168 k-points, bands at 186 k-points): 29 s on 16 vCPUs (Intel Xeon).", "Our DFT code, r²SCAN single point with density of states (12 atoms, 108 k-points, 864-point k-mesh for the density of states): 22 s on 16 vCPUs (Intel Xeon).", "Our DFT code, r²SCAN+SOC single point with density of states (12 atoms, 108 k-points, 864-point k-mesh for the density of states): 70 s on 16 vCPUs (Intel Xeon).", "Together these used 1.7 vCPU-hours."]}}